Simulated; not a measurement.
{"formula": "Y2Co4GaGe3", "space_group": "P-4m2", "property": "magnetic ground state among collinear orders", "method": {"name": "r²SCAN", "program": "dft", "known_error": "On metals of V to Ni other than oxides and halides in our tests, it told rightly whether a magnet has a net moment or is an antiferromagnet in 82 of 96, made strong magnets' net moments 14% too large on average, and gave moments to 13 of 22 that have no magnetic order. Its competing phases and elements may have used any of our builds. Put on one zero, their energies agreed within 0.13 meV per atom in nine of ten, but about one magnetic run in fifty ended in another state."}, "notes": ["The moments are spins alone, and a site's is that within a sphere whose radius is about 0.4 of its atom's shortest bond.", "A label such as Co1 counts that element's sites, in the structure's order.", "r²SCAN puts the magnetic metals Cr, Fe and Co too low in energy beside many of their compounds, so one that has been made can seem unstable, most of all where that element is among its competing phases.", "Plain r²SCAN's moments in the antiferromagnetic metals that we tested were about right where the measured ones are large, but 1 to 2 μB too high where those are about 2 μB or less. Plain r²SCAN also gives moments, small or large, to many metals that have no magnetic order."], "caution": "Some of these results are doubtful; see the notes after them.", "values": {"magnetic_order": "antiferromagnetic", "kind_of_order_is_decided_in_this_method": true, "net_moment_μB_per_formula_unit": 0.0, "site_moments_μB": {"Co1": [1.34, -1.34], "Co2": [1.32, -1.32], "Co3": [0.68, -0.68]}, "list_of_orders": [{"order": "the ground state's order (spins opposed in half of the Co1–Co2 pairs at 2.83 Å, all of the Co1–Co1 pairs at 4.00 Å, half of the Co1–Co3 pairs at 4.11 Å and half of the Co2–Co3 pairs at 4.11 Å)", "energy_meV_per_magnetic_atom": -3.5}, {"order": "spins opposed in half of the Co1–Co2 pairs at 2.83 Å, half of the Co1–Co1 pairs at 4.00 Å, 3/4 of the Co1–Co3 pairs at 4.11 Å and 3/4 of the Co2–Co3 pairs at 4.11 Å (0.7 μB on Co)", "energy_meV_per_magnetic_atom": -0.6}, {"order": "spins opposed in all of the Co1–Co2 pairs at 2.83 Å, none of the Co1–Co1 pairs at 4.00 Å, none of the Co1–Co3 pairs at 4.11 Å and all of the Co2–Co3 pairs at 4.11 Å (0.4 to 0.8 μB on Co)", "energy_meV_per_magnetic_atom": -0.2}, {"order": "spins opposed in all of the Co1–Co2 pairs at 2.83 Å, none of the Co1–Co1 pairs at 4.00 Å, all of the Co1–Co3 pairs at 4.11 Å and none of the Co2–Co3 pairs at 4.11 Å (0.4 to 0.9 μB on Co)", "energy_meV_per_magnetic_atom": 0}]}, "structure": {"cell": {"a": 4.009, "c": 9.838}, "sites": [["Y", "2g", 0, 0.5, 0.253], ["Co", "1a", 0, 0, 0], ["Co", "1b", 0.5, 0.5, 0], ["Co", "2g", 0, 0.5, 0.6307], ["Ga", "1c", 0.5, 0.5, 0.5], ["Ge", "1d", 0, 0, 0.5], ["Ge", "2g", 0, 0.5, 0.8677]], "relaxed_in": "r²SCAN", "starting_structure": "a calculated one from the Alexandria database"}, "ground_state": {"method": "r²SCAN", "program": "dft", "energy_above_hull_meV_per_atom": 69}, "notes_on_the_results": {"notes": ["By their coarse meshes of k-points, the list's energies can be several meV off.", "Spins are opposed in half of the Co1–Co2 pairs at 2.83 Å and in half of the Co3–Co3 pairs at 3.83 Å.", "This is the lowest state found from 14 collinear starts. The list's distances and energies, per Co, are from rougher runs with fewer k-points, on the structure relaxed from parallel spins. With the two compared states relaxed and with the full k-points, this state lies 9.4 meV per Co below the state that parallel spins led to. Some spins of a parallel start turned over by themselves, so there is no relaxed parallel state to compare with. The list leaves out further states, from +0.3 up.", "In its magnetic order, a distortion strains the crystal by up to 0.5% and shifts atoms by up to 0.02 Å, which is averaged out in the structure that is given."]}}